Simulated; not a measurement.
{"formula": "CaFeRh", "space_group": "Imma", "property": "magnetic ground state among collinear orders", "method": {"name": "r²SCAN", "program": "dft", "known_error": "On metals of V to Ni other than oxides and halides in our tests, it told rightly whether a magnet has a net moment or is an antiferromagnet in 82 of 96, made strong magnets' net moments 14% too large on average, and gave moments to 13 of 22 that have no magnetic order. Its competing phases and elements may have used any of our builds. Put on one zero, their energies agreed within 0.13 meV per atom in nine of ten, but about one magnetic run in fifty ended in another state."}, "notes": ["The moments are spins alone, and a site's is that within a sphere whose radius is about 0.4 of its atom's shortest bond.", "r²SCAN puts the magnetic metals Cr, Fe and Co too low in energy beside many of their compounds, so one that has been made can seem unstable, most of all where that element is among its competing phases.", "Plain r²SCAN's moments in the antiferromagnetic metals that we tested were about right where the measured ones are large, but 1 to 2 μB too high where those are about 2 μB or less. Plain r²SCAN also gives moments, small or large, to many metals that have no magnetic order."], "caution": "Some of these results are doubtful; see the notes after them.", "values": {"magnetic_order": "antiferromagnetic", "kind_of_order_is_decided_in_this_method": true, "net_moment_μB_per_formula_unit": 0.0, "site_moments_μB": {"Ca": [0.14, -0.14, 0.03, -0.03], "Fe": [3.04, -3.04], "Rh": [0.49, -0.49, 0.4, -0.4, 0.0]}, "list_of_orders": [{"order": "the ground state's order (spins opposed in none of the Fe–Fe pairs at 2.58 Å, 1/4 at 4.57 Å and half at 7.22 Å)", "energy_meV_per_magnetic_atom": -8.3}, {"order": "spins opposed in none of the Fe–Fe pairs at 2.58 Å, half at 4.57 Å and all at 7.22 Å", "energy_meV_per_magnetic_atom": -3.1}, {"order": "parallel spins", "energy_meV_per_magnetic_atom": 0}, {"order": "spins opposed in none of the Fe–Fe pairs at 2.58 Å, half at 4.57 Å and none at 7.22 Å", "energy_meV_per_magnetic_atom": 2.7}, {"order": "spins opposed in all of the Fe–Fe pairs at 2.58 Å, none at 4.57 Å and none at 7.22 Å", "energy_meV_per_magnetic_atom": 96}]}, "structure": {"cell": {"a": 5.159, "b": 5.633, "c": 7.218}, "sites": [["Ca", "4e", 0, 0.25, 0.6287], ["Fe", "4c", 0.25, 0.25, 0.25], ["Rh", "4a", 0, 0, 0]], "relaxed_in": "r²SCAN", "starting_structure": "a calculated one from the Alexandria database"}, "ground_state": {"method": "r²SCAN", "program": "dft", "energy_above_hull_meV_per_atom": 87}, "notes_on_the_results": {"notes": ["By their coarse meshes of k-points, the list's energies can be several meV off.", "Spins are parallel out to 2.58 Å, and opposed in 1/4 of the Fe–Fe pairs at 4.58 Å and in none at 5.16 Å. The spins form (011) layers 4.4 Å apart, two up and two down.", "This is the lowest state found from 14 collinear starts. The list's distances and energies, per Fe, are from rougher runs with fewer k-points, on the structure relaxed from parallel spins. With the two compared states relaxed and with the full k-points, this state lies 10.1 meV per Fe below parallel spins. The list leaves out further states, from +14.4 up.", "In its magnetic order, a distortion shifts atoms by up to 0.03 Å, which is averaged out in the structure that is given."]}}